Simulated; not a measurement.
{"formula": "NiPd2Zn5", "space_group": "I4/mmm", "property": "optical response and colour of a metal", "method": {"name": "r²SCAN", "program": "dft", "known_error": "In our tests on 21 metals, its reflectance near 633 nm missed the measured one by 4 percentage points in the median, but by 19 to 28 in copper, TiN and AuAl₂, and in an earlier test by 38 in VN."}, "notes": ["The spectrum is that of independent particles, without local fields or spin–orbit coupling. The free electrons' damping isn't calculated, but taken as 0.1 eV. The transitions between bands are smeared by 0.1 eV, and their lifetimes, which would smooth peaks and dips, are left out.", "A reflectance is a flat surface's at normal incidence, and the colour is that of its mirror reflection in daylight. They and ε are means over polarisations. The film is free-standing and has that mean ε, and the sunlight is AM1.5G. The sphere is far smaller than the wavelength, and a value for a range is a mean over photon energy.", "The lowest plasmon is taken as the first energy at which ε₁ rises through zero with an ε₂ under 2, or under 5 if that zero is sharp. The strongest peak of energy loss can lie far higher. Over 8 eV ε₁ often grazes zero, so the plasmon can be many eV wide, and another zero could have counted. Its energy hasn't been tested against measurement."], "caution": "The crystal's structure or ground state is in some doubt; see the notes after the results.", "structure": {"cell": {"a": 4.276, "c": 11.651}, "sites": [["Ni", "2a", 0, 0, 0], ["Pd", "4e", 0, 0, 0.2495], ["Zn", "2b", 0, 0, 0.5], ["Zn", "8g", 0, 0.5, 0.12]], "relaxed_in": "r²SCAN", "starting_structure": "a calculated one from the Alexandria database"}, "values": {"unscreened_plasma_energy_of_free_electrons_eV": 7.14, "least_unscreened_plasma_energy_over_polarisations_eV": 6.64, "polarisation_of_plasmon_and_onset": "none, as they are those of the mean ε", "lowest_plasmon_eV": 12.57, "interband_onset_eV": null, "reflectance_percent": {"450 nm": 52, "550 nm": 56, "633 nm": 59, "650 nm": 62}, "permittivity_at_633_nm": {"ε1": -6.0, "ε2": 11}, "interband_ε2": {"0.5 eV": 48, "0.75 eV": 29, "1 eV": 17, "1.25 eV": 12, "1.5 eV": 11, "2 eV": 11, "3 eV": 9.0, "5 eV": 7.2}, "plasmonic_quality_−ε1/ε2_at_633_nm": 0.53, "colour_CIELAB": {"L*": 80, "a*": 0, "b*": 4, "C*": 4}, "sunlight_absorbed_by_an_opaque_piece_percent": 29, "daylight_through_a_10_nm_film_percent": 33, "width_of_hyperbolic_range_eV": 0.0, "absorption_of_a_small_sphere_in_water_um2_per_um3": {"400 to 700 nm": 24, "700 to 1350 nm": 3.9}, "mean_interband_ε2_from_800_to_2500_nm": 21}, "ground_state": {"method": "r²SCAN", "program": "dft", "energy_above_hull_meV_per_atom": 62, "magnetic_order": "none"}, "notes_on_the_results": {"notes": ["The free electrons' plasma energy is 7.14 eV (7.4 across c and 6.6 along c). The mean ε₁ first rises through zero at 3.98 eV, but with an ε₂ of 7.8 that is too damped to count as a plasmon. The lowest zero that is sharp, or has little loss, is the plasmon at 12.57 eV.", "Up to 8 eV, the mean ε₂ of the transitions between bands has local peaks of 12 at 2.2 eV and 9.6 at 4.3 eV. It is already over 1 at 0.3 eV, the lowest energy that is looked at, so no onset is given. A clear window, in which it stays under 1 just above the plasmon, is looked for only where the plasmon lies under 5 eV.", "At 633 nm, depending on the polarisation, it reflects 61% across c and 56% along c, a contrast of 5 points.", "The absorption of a small sphere of it in water has no strong, clear peak between 0.5 and 5 eV, but rises to 70 μm² per μm³ by 5 eV. The sphere's plasmon needs ε₁ near −3.5 and a small ε₂.", "From 4.24 eV to 4.30 eV, ε₁ is negative for one polarisation and positive for another. But to count as hyperbolic it has to be larger in size than ε₂ in both, and no such range is 0.05 eV wide. Within that stretch it comes nearest at 4.28 eV, where ε is −0.50 + 9.7i across c and 0.49 + 9.8i along c.", "The remaining notes are on the crystal's structure and ground state.", "The crystal's relaxation moved far from the starting structure."]}, "run_times": {"this_property": ["r²SCAN single point with independent-particle optics (8 atoms, 576 k-points, 109 bands, k·p interpolation between the k-points): 2.3 min on 4 vCPUs (Intel Xeon)."]}}